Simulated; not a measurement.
{"formula": "C18H26K2N2O4S4", "space_group": "P-1", "property": "orbital make-up of the electronic states", "method": {"name": "r²SCAN+rVV10, with Löwdin's projections of the states", "program": "our DFT code", "known_error": "In our tests on 61 crystals, our DFT code and VASP agreed within 0.05 eV on a centre and 1 point on a share nine times in ten, but another choice of orbitals often changes a share by 10 to 60% of itself, and typically moves a centre by 0.1 eV, or by 0.3 for an early metal's d and 0.7 for a metal's p."}, "notes": ["Our DFT code projects the states on free atoms' orbitals, made orthogonal by Löwdin's method, and our own script averages over energy, so counts and shares are approximate.", "A shell's centre is the mean energy of the middle 80% of its filled states, over all its element's atoms, and its marks are the means around their 10% and 90% points. Its count includes its share of the bonds, so a formally empty shell has one too.", "Energies are from the valence-band top, and states are counted down to −12 eV, or −17 for K 3p. A shell may have gaps between its marks, so its centre is a mean and needn't be a level. Weight in a distant band can pull a mark far out, and the centre too.", "The shares of the highest filled and the lowest empty state are means over any states that are degenerate with them. Those within 0.3 eV can differ, since a flatter band nearby can outweigh that state.", "The rest of the states lies in shells that aren't named, such as most elements' outer s, or in no orbital, as between the atoms. Most metals' empty p shells aren't projected on, so their neighbours' counts and shares take in part of that weight.", "The remaining notes are on the crystal's structure and ground state.", "The gap in r²SCAN+rVV10 is typically 20 to 30% too narrow, by our tests."], "caution": "Some of these results are doubtful; see the notes after them.", "structure": {"cell": {"a": 6.333, "b": 7.98, "c": 12.025, "alpha": 102.23, "beta": 102.98, "gamma": 92.35}, "sites": [["K", "2i", 0.0852, 0.1778, 0.4068], ["C", "2i", 0.0129, 0.1233, 0.8259], ["C", "2i", 0.0903, 0.7952, 0.8654], ["C", "2i", 0.1142, 0.1442, 0.1378], ["C", "2i", 0.124, 0.6182, 0.888], ["C", "2i", 0.1526, 0.9812, 0.1567], ["C", "2i", 0.2163, 0.063, 0.828], ["C", "2i", 0.2553, 0.9005, 0.8483], ["C", "2i", 0.3383, 0.4711, 0.7554], ["C", "2i", 0.4951, 0.4282, 0.0326], ["O", "2i", 0.2807, 0.0052, 0.5639], ["O", "2i", 0.4746, 0.7033, 0.5418], ["N", "2i", 0.3237, 0.5493, 0.8649], ["H", "2i", 0.0164, 0.4699, 0.1646], ["H", "2i", 0.0187, 0.7516, 0.1923], ["H", "2i", 0.1306, 0.6232, 0.9806], ["H", "2i", 0.2442, 0.2269, 0.1266], ["H", "2i", 0.3119, 0.9348, 0.1595], ["H", "2i", 0.343, 0.1418, 0.8104], ["H", "2i", 0.3758, 0.1012, 0.6178], ["H", "2i", 0.3669, 0.9054, 0.5585], ["H", "2i", 0.343, 0.4258, 0.0604], ["H", "2i", 0.4131, 0.853, 0.8474], ["H", "2i", 0.3861, 0.621, 0.5658], ["H", "2i", 0.4519, 0.6622, 0.4564], ["H", "2i", 0.4968, 0.6952, 0.0256], ["S", "2i", 0.1248, 0.4709, 0.6393], ["S", "2i", 0.4293, 0.624, 0.2627]], "relaxed_in": "r²SCAN+rVV10", "starting_structure": "a measured one from the Crystallography Open Database"}, "values": {"filled_shells": {"K 3p": {"electrons_per_atom": 6.0, "centre_eV": -12.63, "lower_mark_eV": -12.7, "upper_mark_eV": -12.5}, "C 2p": {"electrons_per_atom": 2.8, "centre_eV": -5.62, "lower_mark_eV": -9.9, "upper_mark_eV": -2.1}, "O 2p": {"electrons_per_atom": 5.0, "centre_eV": -4.9, "lower_mark_eV": -8.5, "upper_mark_eV": -2.6}, "N 2p": {"electrons_per_atom": 3.1, "centre_eV": -5.72, "lower_mark_eV": -10.3, "upper_mark_eV": -1.1}, "H 1s": {"electrons_per_atom": 0.6, "centre_eV": -6.67, "lower_mark_eV": -9.8, "upper_mark_eV": -3.8}, "S 3p": {"electrons_per_atom": 4.4, "centre_eV": -1.65, "lower_mark_eV": -5.4, "upper_mark_eV": -0.1}}, "shares_within_0.3_eV_of_the_valence_band_top_percent": {"S 3p": 93, "C 2p": 2, "O 2p": 1, "H 1s": 1, "the rest": 2}, "shares_within_0.3_eV_of_the_conduction_band_bottom_percent": {"C 2p": 62, "S 3p": 15, "N 2p": 8, "H 1s": 4, "O 2p": 1, "the rest": 11}, "shares_of_the_highest_filled_state_percent": {"S 3p": 92, "C 2p": 2, "N 2p": 2, "O 2p": 1, "H 1s": 1, "the rest": 2}, "shares_of_the_lowest_empty_state_percent": {"C 2p": 56, "S 3p": 18, "N 2p": 10, "H 1s": 4, "O 2p": 1, "the rest": 11}}, "ground_state": {"method": "r²SCAN+rVV10", "program": "our DFT code", "energy_above_hull_meV_per_atom": 121, "magnetic_order": "none"}, "notes_on_the_results": {"notes": ["What a shell has below the lowest energy that is counted, as in the 2s bands of N, O and F, is left out, so its count can be short. That limit may run through a band here, so the marks and centres of N 2p may depend on it.", "The highest energy at which K 3p holds most of the states is −12.53 eV, with no empty range between that and the next filled states."]}, "run_times": {"this_property": ["Our DFT code, r²SCAN+rVV10 single point with density of states (56 atoms, 48 k-points, 315-point k-mesh for the density of states): 1.8 min on 16 vCPUs (AMD EPYC)."]}}